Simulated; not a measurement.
{"formula": "Y3PO3", "space_group": "C2/m", "property": "large polarons", "method": {"name": "r²SCAN, by Fröhlich's model and Feynman's solution of it, from the band masses, the Born charges and the vibrations at Γ", "program": "dft", "known_error": "In our tests on six simple semiconductors and halides, the electrons' coupling lay within 20% of the value that follows from measurements in five (listed by Devreese, arXiv:cond-mat/0004497) and was half of it in CuCl (whose measured phonon we took from memory), and holes, edges of d or f bands and compounds of Pb, Bi or Po weren't tested."}, "notes": ["Masses are in electron masses, at the polar phonons' energy from each band edge, and α is the Fröhlich coupling. The model leaves out short-range forces, which can trap a carrier whatever its α.", "Here k is in the reciprocal vectors of the cell that is given.", "The remaining notes are on the crystal's structure and ground state.", "The gap in r²SCAN is typically 20 to 30% too narrow, by our tests."], "structure": {"cell": {"a": 12.798, "b": 3.699, "c": 11.544, "beta": 118.67}, "sites": [["Y", "4i", 0.1129, 0, 0.4425], ["Y", "4i", 0.1256, 0, 0.8896], ["Y", "4i", 0.3299, 0, 0.785], ["P", "4i", 0.3815, 0, 0.316], ["O", "4i", 0.0675, 0, 0.201], ["O", "4i", 0.3104, 0, 0.5883], ["O", "4i", 0.3357, 0, 0.9853]], "relaxed_in": "r²SCAN", "starting_structure": "a guess, made by putting other elements into a known structure and scaling its cell"}, "values": {"electron_frohlich_coupling": 2.5, "electron_polaron_binding_meV": 135, "electron_polaron_mass_m_e": 3.0, "hole_frohlich_coupling": 2.04, "hole_polaron_binding_meV": 111, "hole_polaron_mass_m_e": 0.93, "mean_longitudinal_polar_phonon_meV": 52}, "ground_state": {"method": "r²SCAN", "program": "dft", "energy_above_hull_meV_per_atom": 99, "magnetic_order": "none"}, "notes_on_the_results": {"notes": ["ε∞ is 6.32 and ε₀ is 25.1, and 1/ε∞ − 1/ε₀, as a mean over directions, is 0.119. The longitudinal polar modes that screen most lie between 27 and 77 meV.", "Electrons, at a point near k = (1, 0.24, 0): the conductivity mass is 1.7, and α uses ⟨√m⟩² = 1.6. Summed over the polar modes, α is 2.50, and with a mean phonon of 52 meV the length √(ħ/2mω) is 6.7 Å. The polaron is bound by 135 meV, and its mass is 3.0. With the band's anisotropy, the coupling adds to the polaron's mass, to first order, as α = 2.94 would in a round band. By direction and band, the masses run from about 0.75 to 3.9 or more, so one mass stands for them only roughly. Another valley at a point near k = (0.78, 0, −0.72), 0.10 eV further from the gap, is left out.", "Holes, at a point near k = (0.13, 0, 0.27): the conductivity mass is 0.45, and α uses ⟨√m⟩² = 0.99. Summed over the polar modes, α is 2.04, and with a mean phonon of 53 meV the length √(ħ/2mω) is 8.5 Å. The polaron is bound by 111 meV, and its mass is 0.93. With the band's anisotropy, the coupling adds to the polaron's mass, to first order, as α = 3.63 would in a round band. By direction and band, the masses run from about 0.16 to 12 or more, so one mass stands for them only roughly.", "Each band within 0.12 eV of an edge is calculated out to 0.4 Å⁻¹ from it, and interpolated smoothly between the calculated directions. The conductivity mass is from the carriers' mean squared speed in those bands, by Boltzmann's weights. Their kT is set to two fifths of the phonons' energy, so that a parabolic band's current would be carried at that energy.", "For the coupling and the range of masses, a band is taken as a parabola in each direction, which understates α and the polaron's mass where it flattens further out. Where it doesn't reach the phonons' energy, the parabola is fitted where it comes nearest to that, and is rough. In the coupling, a split-off band counts by its Boltzmann factor at 300 K, or is left out if it's over 0.04 eV away and flat in some direction. A polaron's mass is the conductivity mass times the factor that Feynman's whole solution gives for the ellipsoid that best fits its band."]}, "run_times": {"this_property": ["r²SCAN DFPT Γ-point phonons, permittivity and Born charges with their ground state (14 atoms, 80 k-points, 405-point k-mesh for the density and further k-points of its own for the field's response): 89 s on 16 vCPUs (AMD EPYC).", "r²SCAN single point with band energies, 2 runs (14 atoms, 36 k-points): 6 s (bands at 196 k-points) and 11 s (bands at 197 k-points) on 16 vCPUs.", "r²SCAN single point with band energies, 4 runs (14 atoms, 36 k-points): from 8 s (bands at 1 k-point) to 13 s (bands at 10 k-points) on 4 vCPUs (Intel Xeon), summing to 41 s.", "r²SCAN single point with band energies, 2 runs (14 atoms, 36 k-points): 8 s (bands at 10 k-points) and 49 s (bands at 197 k-points) on 4 vCPUs (Intel Xeon).", "Together these used 35 vCPU-minutes."]}}